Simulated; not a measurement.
{"material": "amorphous Co₇₁Ta₁₈Si₁₁", "nominal_atomic_percent": {"Co": 71.0, "Si": 11.0, "Ta": 18.0}, "how_its_cells_were_made": "The learned potential PET-OMat-S 1.0 cooled 4 melts of about 100 atoms (starting temperature 2100 to 2400 K) at 24 to 26 K/ps, with its pressure corrected to DFT's, to 45% of their starting temperature, and then to 300 K in a few ps. VASP, in r²SCAN at one k-point, with collinear spin from a ferromagnetic start, then relaxed each glass's atoms and volume at 0 K. So fast a quench leaves more disorder than a real glass has, and the composition may really crystallise or unmix.", "cell": "Number 2 of 4. One cell's values scatter about the glass's.", "atoms_in_the_cell": {"Co": 72, "Si": 11, "Ta": 18}, "structure": {"method": "A learned potential's quench, relaxed in r²SCAN by VASP.", "cubic_cell_side_angstrom": 10.682, "positions_angstrom": {"Co": [[9.01, 7.44, 0.9], [8.32, 4.34, 3.2], [8.03, 1.94, 7.96], [9.16, 8.57, 5.07], [10.57, 1.97, 5.78], [5.37, 1.66, 1.73], [0.48, 5.69, 1.5], [0.37, 6.58, 5.42], [3.17, 9.31, 3.97], [5.31, 7.8, 5.97], [9.74, 5.64, 7.24], [8.29, 7.07, 8.58], [0.73, 8.15, 0.73], [8.45, 9.59, 7.41], [6.71, 1.94, 5.65], [2.92, 1.45, 2.78], [4.27, 6.99, 3.98], [4.15, 9.76, 6.34], [2.81, 7.66, 5.65], [5.72, 4.3, 9.77], [7.25, 0.08, 1.17], [9.74, 0.71, 2.03], [7.65, 6.34, 2.41], [0.76, 10.61, 10.44], [5.88, 6.34, 8.57], [4.59, 3.48, 5.19], [0.77, 4.26, 6.41], [5.37, 6.38, 2.14], [3.12, 3.91, 7.11], [7.9, 2.32, 1.67], [0.78, 8.81, 4.78], [3.68, 5.29, 8.9], [6.35, 8.42, 1.58], [1.76, 3.68, 2.56], [8.08, 9.26, 2.92], [2.41, 6.75, 10.37], [4.3, 2.08, 8.93], [6.15, 8.75, 8.11], [8.87, 2.14, 3.96], [2.29, 2.76, 4.88], [2.15, 4.31, 0.29], [9.72, 8.89, 9.42], [8.66, 6.03, 5.0], [3.55, 7.98, 1.8], [2.8, 5.77, 2.22], [0.63, 1.77, 3.48], [6.52, 2.91, 3.58], [1.57, 7.37, 3.25], [7.71, 10.56, 9.42], [6.79, 9.87, 5.46], [6.99, 7.59, 4.16], [2.94, 9.23, 10.63], [4.47, 5.76, 6.57], [8.86, 4.96, 0.9], [10.07, 3.2, 1.86], [10.26, 8.85, 2.73], [10.24, 3.02, 8.14], [7.23, 5.56, 6.9], [1.63, 2.18, 9.5], [3.15, 0.91, 0.36], [4.93, 7.57, 10.41], [1.64, 9.08, 7.03], [10.05, 10.66, 4.29], [6.9, 6.19, 0.08], [4.45, 10.23, 1.97], [3.85, 1.64, 6.58], [6.49, 4.21, 1.44], [7.18, 0.58, 3.48], [1.61, 6.44, 7.56], [4.28, 5.39, 0.48], [10.62, 3.9, 10.4], [9.87, 6.68, 3.18]], "Si": [[1.12, 1.89, 1.07], [8.56, 0.67, 5.98], [1.64, 2.19, 7.22], [4.12, 3.02, 0.25], [7.34, 8.43, 10.13], [10.23, 8.04, 7.25], [1.27, 8.62, 9.19], [9.39, 9.7, 0.72], [1.41, 4.43, 8.69], [7.56, 7.75, 6.46], [5.45, 9.14, 3.72]], "Ta": [[10.67, 4.26, 4.1], [5.93, 0.51, 7.53], [5.79, 3.57, 7.43], [2.64, 5.27, 4.89], [9.49, 1.58, 10.22], [6.58, 2.05, 10.06], [8.58, 3.61, 6.13], [6.17, 5.22, 4.62], [8.2, 4.39, 9.09], [2.84, 0.09, 8.46], [5.23, 10.13, 10.24], [10.57, 0.19, 7.83], [4.22, 3.74, 2.8], [1.91, 0.29, 5.38], [10.48, 6.35, 9.71], [4.71, 0.97, 4.38], [1.63, 10.08, 2.21], [3.69, 7.86, 8.2]]}}, "density": {"method": "The volume that VASP's r²SCAN gave after the learned potential's quench.", "known_error": "Against 31 measured amorphous metals it was 3% high on average, and its root-mean-square error in a change was 9%.", "g_per_cm3": 10.6}}